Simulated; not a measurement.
{"material": "Cu(001) on MoSi₂(001) (molybdenum disilicide structure)", "family": "metal films on silicides and a germanide", "design": {"metal": "Cu(001)", "substrate": "MoSi2(001)"}, "interface": "Cu(001) on MoSi₂(001) (molybdenum disilicide structure)", "metal_structure": "fcc", "model": "A clean film on a clean face, at 0 K. It is strained to a common cell with at least six of its atoms to a layer, and never to a smaller one or a multiple of that, even where the two lattices match, so it usually meets the face at many different sites. The work of adhesion is the work to part them, or twice the metal's surface energy if that is less. The contact angle follows from it by the Young–Dupré equation.", "method": "r²SCAN+rVV10 with PAW at 450 eV, in the DFT code. The learned potential PET-MAD searched for the face's reconstruction and the film's placing, and DFT relaxed the lowest that it found, with the ceramic's lower half held and the film's outer layers rigid. There is no dipole correction. Each material's crystal and surface energy, and an insulator's band edges, were calculated once beforehand, and aren't among this design's timed runs.", "check_against_measurements": {"summary": "No measurement of wetting was found for these crystals, so the values are unchecked. On insulating oxides and halides, the same method's changes were 0.73 J/m² off, against 0.84 for predicting none.", "properties": {}}, "caution": "Some of these results are doubtful; see the notes after them.", "work_of_adhesion_J_per_m2": 3.43, "work_to_part_J_per_m2": 3.43, "work_to_part_before_sides_relax_J_per_m2": 3.86, "work_to_part_by_PET_MAD_J_per_m2": 2.68, "given_back_as_sides_relax_J_per_m2": {"film": 0.38, "ceramic": 0.06}, "contact_angle_degrees": 46, "metal_surface_energy_J_per_m2": 2.02, "ceramic_surface_energy_mean_of_both_faces_J_per_m2": 2.74, "first_layer_above_highest_ceramic_atom_angstrom": 1.56, "first_layer_to_nearest_ceramic_atom": {"Cu–Si": {"least_angstrom": 2.25, "mean_angstrom": 2.29, "film_atoms": 8, "film_atoms_near_the_least": 8, "near_means_within_angstrom": 0.35}, "Cu–Mo": {"least_angstrom": 3.12, "mean_angstrom": 3.13, "film_atoms": 8, "film_atoms_near_the_least": 8, "near_means_within_angstrom": 0.35}}, "in_the_top_angstrom_of_a_cell_of_the_bare_face": "1 Si", "area_angstrom2": 51.1, "film_principal_strains": [0.0037, 0.0037], "angle_as_laid_between_film_shortest_in_plane_bond_and_face_shortest_repeat_degrees": 18.4, "k_mesh": [4, 4, 1], "crystals": ["MoSi₂ is indexed in I4/mmm, with a = 3.197 Å, c = 7.811 Å, as DFT relaxed it. It started from the Crystallography Open Database's entry 1010282, which PET-MAD relaxed first."], "structure_relaxed_by_PET_MAD": {"cell_angstrom": [[3.197, 6.393, 0.0], [-6.393, 3.197, 0.0], [0.0, 0.0, 28.443]], "elements": ["Si", "Si", "Si", "Si", "Si", "Mo", "Mo", "Mo", "Mo", "Mo", "Si", "Si", "Si", "Si", "Si", "Si", "Si", "Si", "Si", "Si", "Mo", "Mo", "Mo", "Mo", "Mo", "Si", "Si", "Si", "Si", "Si", "Si", "Si", "Si", "Si", "Si", "Mo", "Mo", "Mo", "Mo", "Mo", "Si", "Si", "Si", "Si", "Si", "Cu", "Cu", "Cu", "Cu", "Cu", "Cu", "Cu", "Cu", "Cu", "Cu", "Cu", "Cu", "Cu", "Cu", "Cu", "Cu", "Cu", "Cu", "Cu", "Cu", "Cu", "Cu", "Cu", "Cu", "Cu", "Cu", "Cu", "Cu", "Cu", "Cu", "Cu", "Cu"], "positions_angstrom": [[-1.598, 4.795, 5.5], [-1.598, 7.992, 5.5], [-4.795, 4.795, 5.5], [1.598, 4.795, 5.5], [-1.598, 1.599, 5.5], [-3.197, 3.197, 6.724], [-3.197, 6.394, 6.724], [0.0, 0.0, 6.724], [0.0, 3.197, 6.724], [0.0, 6.394, 6.724], [-1.598, 4.795, 8.0], [-1.598, 7.992, 8.0], [-4.795, 4.795, 8.0], [1.599, 4.795, 8.0], [-1.598, 1.599, 8.0], [-3.196, 3.197, 9.302], [-3.196, 6.394, 9.302], [-6.393, 3.197, 9.302], [0.0, 3.197, 9.302], [0.0, 6.394, 9.302], [-1.598, 4.795, 10.603], [-1.598, 7.992, 10.603], [-4.795, 4.795, 10.603], [1.598, 4.795, 10.603], [-1.598, 1.598, 10.603], [-3.194, 3.194, 11.884], [-3.197, 6.395, 11.891], [-6.397, 3.202, 11.884], [-0.004, 3.195, 11.884], [0.004, 6.398, 11.884], [-1.601, 4.808, 13.176], [-1.609, 7.991, 13.176], [-4.784, 4.799, 13.176], [1.602, 4.785, 13.176], [-1.598, 1.599, 13.194], [-3.186, 3.2, 14.474], [-3.196, 6.393, 14.514], [-6.405, 3.196, 14.475], [0.001, 3.186, 14.474], [-0.002, 6.406, 14.475], [-1.531, 4.739, 15.685], [-1.544, 8.055, 15.686], [-4.851, 4.731, 15.685], [1.538, 4.848, 15.684], [-1.6, 1.601, 15.786], [-0.088, 11.021, 17.33], [-0.11, 8.545, 17.484], [-4.241, 12.893, 17.484], [-3.094, 10.634, 17.478], [-3.1, 8.156, 17.342], [1.767, 12.692, 17.338], [-5.347, 9.482, 17.474], [-1.765, 12.876, 17.335], [-0.01, 12.783, 19.265], [0.798, 10.37, 19.438], [-3.211, 14.394, 19.256], [-2.429, 11.984, 19.437], [-1.607, 9.595, 19.255], [-0.795, 7.207, 19.44], [-4.804, 11.187, 19.33], [-4.016, 8.807, 19.438], [-0.812, 11.19, 21.162], [-0.013, 8.793, 21.162], [-4.009, 12.789, 21.162], [-3.21, 10.391, 21.162], [-2.411, 7.994, 21.162], [1.585, 11.99, 21.162], [-5.607, 9.592, 21.162], [-1.612, 13.588, 21.162], [-0.013, 12.789, 22.943], [0.786, 10.391, 22.943], [-3.21, 14.387, 22.943], [-2.411, 11.99, 22.943], [-1.612, 9.592, 22.943], [-0.812, 7.194, 22.943], [-4.808, 11.19, 22.943], [-4.009, 8.793, 22.943]]}, "structure_relaxed_by_DFT": {"cell_angstrom": [[3.197, 6.393, 0.0], [-6.393, 3.197, 0.0], [0.0, 0.0, 28.443]], "elements": ["Si", "Si", "Si", "Si", "Si", "Mo", "Mo", "Mo", "Mo", "Mo", "Si", "Si", "Si", "Si", "Si", "Si", "Si", "Si", "Si", "Si", "Mo", "Mo", "Mo", "Mo", "Mo", "Si", "Si", "Si", "Si", "Si", "Si", "Si", "Si", "Si", "Si", "Mo", "Mo", "Mo", "Mo", "Mo", "Si", "Si", "Si", "Si", "Si", "Cu", "Cu", "Cu", "Cu", "Cu", "Cu", "Cu", "Cu", "Cu", "Cu", "Cu", "Cu", "Cu", "Cu", "Cu", "Cu", "Cu", "Cu", "Cu", "Cu", "Cu", "Cu", "Cu", "Cu", "Cu", "Cu", "Cu", "Cu", "Cu", "Cu", "Cu", "Cu"], "positions_angstrom": [[-1.598, 4.795, 5.5], [-1.598, 7.992, 5.5], [-4.795, 4.795, 5.5], [1.598, 4.795, 5.5], [-1.598, 1.599, 5.5], [-3.197, 3.197, 6.724], [-3.197, 6.394, 6.724], [0.0, 0.0, 6.724], [0.0, 3.197, 6.724], [0.0, 6.394, 6.724], [-1.598, 4.795, 8.0], [-1.598, 7.992, 8.0], [-4.795, 4.795, 8.0], [1.599, 4.795, 8.0], [-1.598, 1.599, 8.0], [-3.196, 3.197, 9.302], [-3.196, 6.394, 9.302], [-6.393, 3.197, 9.302], [0.0, 3.197, 9.302], [0.0, 6.394, 9.302], [-1.598, 4.795, 10.603], [-1.598, 7.992, 10.603], [-4.795, 4.795, 10.603], [1.598, 4.795, 10.603], [-1.598, 1.598, 10.603], [-3.193, 3.191, 11.897], [-3.197, 6.393, 11.908], [-6.398, 3.202, 11.897], [-0.006, 3.192, 11.897], [0.005, 6.397, 11.897], [-1.602, 4.813, 13.208], [-1.619, 7.989, 13.207], [-4.778, 4.796, 13.208], [1.598, 4.775, 13.207], [-1.6, 1.597, 13.218], [-3.186, 3.196, 14.493], [-3.199, 6.392, 14.557], [-6.41, 3.195, 14.492], [-0.002, 3.182, 14.492], [-0.003, 6.406, 14.492], [-1.513, 4.722, 15.686], [-1.531, 8.077, 15.686], [-4.871, 4.705, 15.686], [1.509, 4.866, 15.685], [-1.603, 1.597, 15.799], [-0.076, 11.03, 17.268], [-0.099, 8.578, 17.447], [-4.215, 12.876, 17.448], [-3.113, 10.599, 17.446], [-3.133, 8.146, 17.269], [1.748, 12.714, 17.27], [-5.39, 9.496, 17.445], [-1.762, 12.854, 17.267], [-0.009, 12.786, 19.195], [0.806, 10.374, 19.368], [-3.206, 14.386, 19.2], [-2.422, 11.972, 19.367], [-1.607, 9.59, 19.2], [-0.793, 7.209, 19.368], [-4.804, 11.187, 19.251], [-4.02, 8.806, 19.367], [-0.808, 11.189, 21.072], [-0.009, 8.792, 21.072], [-4.004, 12.788, 21.072], [-3.205, 10.39, 21.072], [-2.406, 7.992, 21.072], [1.59, 11.988, 21.072], [-5.603, 9.591, 21.072], [-1.607, 13.587, 21.072], [-0.009, 12.788, 22.853], [0.791, 10.39, 22.853], [-3.205, 14.386, 22.853], [-2.406, 11.988, 22.853], [-1.607, 9.591, 22.853], [-0.808, 7.193, 22.853], [-4.804, 11.189, 22.853], [-4.004, 8.792, 22.853]]}, "notes_on_the_results": {"warnings": ["The first layer's atoms have moved sideways against one another by 0.6 Å in rms, so that layer has turned or rearranged under the rest of the film, and the results are for that structure. In PET-MAD this placing takes 2.68 J/m² to part, against a median of 2.68 for all 16."]}, "run_times": ["search of a film's placings with PET-MAD (77 atoms): 61 s on 16 vCPUs (AMD EPYC).", "r²SCAN+rVV10 relaxation of a slab, 5 runs (32 to 77 atoms): 23 to 337 s each on 16 vCPUs (AMD EPYC)."]}